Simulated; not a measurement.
{"formula": "CaCuSbTe3", "space_group": "P2_1/m", "property": "effective masses", "method": {"name": "r²SCAN+rVV10 without spin–orbit coupling or phonons, as the bare bands' conductivity masses, averaged over each edge's carriers at 300 K", "program": "The DFT code and BoltzTraP2 26.3.1", "known_error": "In our tests against HSE06 with spin–orbit coupling, r²SCAN's mean masses were 8% off for the electrons of 12 semiconductors and 13% off for the holes of nine, which were mostly too light."}, "notes": ["A carrier's mass is the harmonic mean over directions.", "The distance to the next band is the least at one k-point, among the states within 0.1 eV of the edge.", "Spin–orbit coupling on its heavy atoms can change the masses markedly.", "Coordinates of k are in the reciprocal axes of the conventional cell.", "The remaining notes are on the crystal's structure and ground state.", "r²SCAN+rVV10 puts Cu's and Ag's filled d levels too high, so such a compound's gap is typically 0.6 to 1.1 eV too narrow, and can close.", "With spin–orbit coupling a gap in r²SCAN+rVV10 is usually too narrow, so it needn't be nearer the real one than the gap without."], "values": {"electron_mass_mₑ": 0.37, "electron_masses_by_direction_mₑ": {"along b": 0.19, "at 3° from the normal to the bc plane": 0.46, "at 3° from c": 1.4}, "electron_density_of_states_mass_mₑ": 0.58, "effective_density_of_conduction_states_at_300_K_per_cm3": 1.1e+19, "conduction_bottom_at": "zone-boundary point k = (0.5, 0, 0)", "distance_to_the_next_conduction_band_eV": 0.06, "hole_mass_mₑ": 0.79, "hole_masses_by_direction_mₑ": {"along b": 0.27, "at 8° from the normal to the ab plane": 22, "at 8° from a": 45}, "hole_density_of_states_mass_mₑ": 3.7, "effective_density_of_valence_states_at_300_K_per_cm3": 1.8e+20, "valence_top_at": "zone-boundary point k = (0.5, 0, −0.5)", "distance_to_the_next_valence_band_eV": 0.25}, "structure": {"cell": {"a": 8.923, "b": 4.24, "c": 9.365, "beta": 101.36}, "sites": [["Ca", "2e", 0.1675, 0.25, 0.2549], ["Cu", "2e", 0.0651, 0.25, 0.5672], ["Sb", "2e", 0.6629, 0.25, 0.1514], ["Te", "2e", 0.1024, 0.25, 0.8707], ["Te", "2e", 0.5799, 0.25, 0.8247], ["Te", "2e", 0.7686, 0.25, 0.4845]], "relaxed_in": "r²SCAN+rVV10", "starting_structure": "a calculated one from the Alexandria database"}, "ground_state": {"method": "r²SCAN+rVV10", "program": "dft", "energy_above_hull_meV_per_atom": 82, "magnetic_order": "none"}, "run_times": {"this_property": ["r²SCAN+rVV10 single point with band energies, 6 runs (12 atoms, 72 k-points): from 11 s (bands at 48 k-points) to 41 s (bands at 287 k-points) on 16 vCPUs (AMD EPYC), summing to 2.8 min.", "BoltzTraP2, band interpolation and Boltzmann transport (12 atoms, 5 bands, 821 irreducible k-points): 23 s on 4 vCPUs (AMD EPYC).", "Together these used 46 vCPU-minutes."]}}